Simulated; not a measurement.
{"formula": "Ni4CdP3", "space_group": "Imm2", "property": "Bader charges", "method": {"name": "r²SCAN, with Bader's analysis of the density", "program": "our DFT code", "known_error": "In our tests on over 100 crystals, our DFT code's and VASP's mean charges of an element differed by 0.01 e in the median, and by about 0.3 e at most, in perchlorates, where our DFT code's match a calculation with all the electrons."}, "notes": ["Sites are numbered by element in the order of the structure's list, and are given only where an element's atoms differ by 0.05 e or more.", "A Bader charge is not an oxidation state: in a salt it's usually smaller, and in an alloy it also counts how the atoms share the space.", "Our own script averages the atoms' charges, and gives any maximum of the density on a bond between two like atoms of a non-metal or metalloid to those atoms.", "Electrons between the atoms, as in an electride, count as an atom's unless the density has a maximum there."], "structure": {"cell": {"a": 3.336, "b": 10.873, "c": 5.691}, "sites": [["Ni", "4d", 0, 0.1244, 0], ["Ni", "4d", 0, 0.3374, 0.1388], ["Cd", "2a", 0, 0, 0.4157], ["P", "2b", 0, 0.5, 0.363], ["P", "4d", 0, 0.2932, 0.7529]], "relaxed_in": "r²SCAN", "starting_structure": "a calculated one, made by putting other elements into a structure from the Materials Project or the Crystallography Open Database and relaxing it with the learned potential PET-OMat"}, "values": {"mean_charges_e": {"Ni": 0.15, "Cd": 0.58, "P": -0.39}, "charges_of_unlike_sites_e": {"Ni1": 0.21, "Ni2": 0.09}, "mean_basin_volumes_Å3": {"Ni": 10.6, "Cd": 15.9, "P": 15.0}}, "ground_state": {"method": "r²SCAN", "program": "our DFT code", "energy_above_hull_meV_per_atom": 3, "magnetic_order": "none"}, "run_times": {"this_property": ["Our DFT code, r²SCAN single point with Bader charges (8 atoms, 960 k-points): 76 s on 4 vCPUs (Intel Xeon)."]}}